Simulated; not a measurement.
{"formula": "C3H8N10O", "space_group": "P-1", "property": "spin–orbit splittings at the band edges", "method": {"name": "r²SCAN with spin–orbit coupling", "program": "dft", "known_error": "In our tests on 11 semiconductors with no atom heavier than tellurium, r²SCAN's split-off energies were typically 5% under the measured ones (in Carrier and Wei, arXiv:cond-mat/0403409), while its gaps are usually too narrow, and its spin splittings have had only one test against measurement (Sakano et al., arXiv:1205.3005)."}, "notes": ["The bands, and so the gap, were made self-consistent with spin–orbit coupling, with no atom moved.", "The crystal has an inversion, which with time reversal keeps every level twofold, so no band's spins are split.", "Coordinates of k are in the reciprocal axes of the conventional cell.", "The remaining notes are on the crystal's structure and ground state.", "In a crystal of molecules, the gap in r²SCAN+rVV10 was typically 35 to 45% narrower than by G₀W₀ in our tests."], "values": {"r²SCAN_gap_without_the_coupling_eV": 4.21, "r²SCAN_gap_with_the_coupling_eV": 4.21, "valence_top_at": "near k = (0.21, 0.54, 0.58)", "conduction_bottom_at": "zone-boundary point k = (0, 0.5, 0.5)", "valence_spin_splitting_meV": 0, "valence_spin_splitting_coefficient_α_eV_Å": 0, "conduction_spin_splitting_meV": 0, "conduction_spin_splitting_coefficient_α_eV_Å": 0}, "structure": {"cell": {"a": 5.983, "b": 6.815, "c": 10.613, "alpha": 78.38, "beta": 89.49, "gamma": 65.55}, "sites": [["C", "2i", 0.0496, 0.2529, -0.0008], ["C", "2i", 0.2233, 0.7092, 0.1526], ["C", "2i", 0.4245, 0.8085, 0.6437], ["H", "2i", 0.094, 0.4346, 0.7121], ["H", "2i", 0.1255, 0.9533, 0.4055], ["H", "2i", 0.1326, 0.722, 0.4949], ["H", "2i", 0.1902, 0.7836, 0.8537], ["H", "2i", 0.2327, 0.1635, 0.7406], ["H", "2i", 0.2641, 0.2268, 0.1566], ["H", "2i", 0.3011, 0.6936, 0.2478], ["H", "2i", 0.3891, 0.2492, 0.0045], ["O", "2i", 0.2343, 0.8738, 0.7044], ["N", "2i", 0.0074, 0.2808, 0.8695], ["N", "2i", 0.1532, 0.7539, 0.9504], ["N", "2i", 0.1793, 0.296, 0.783], ["N", "2i", 0.2071, 0.2957, 0.4218], ["N", "2i", 0.2496, 0.2374, 0.0582], ["N", "2i", 0.2357, 0.7901, 0.4411], ["N", "2i", 0.3238, 0.7296, 0.0451], ["N", "2i", 0.3416, 0.2951, 0.5163], ["N", "2i", 0.3411, 0.2344, 0.3214], ["N", "2i", 0.4282, 0.7697, 0.5215]], "relaxed_in": "r²SCAN+rVV10", "starting_structure": "a measured one from the Crystallography Open Database"}, "ground_state": {"method": "r²SCAN+rVV10", "program": "dft", "energy_above_hull_meV_per_atom": 272, "magnetic_order": "none"}, "notes_on_the_results": {"notes": ["Without the coupling, neither edge is a threefold level that lies clear of the other bands, so no split-off energy is given.", "The remaining notes are on the crystal's structure and ground state.", "Its volume ends 6% smaller than in the measured structure from which it began. The calculation leaves out thermal and zero-point expansion."]}, "run_times": {"this_property": ["r²SCAN single point, 2 runs (44 atoms): 8 s (120 k-points) and 9 s (30 k-points) on 16 vCPUs.", "r²SCAN single point with band energies, 3 runs (44 atoms, 30 k-points): from 11 s (bands at 24 k-points) to 35 s (bands at 103 k-points) on 16 vCPUs (Intel Xeon), summing to 57 s.", "r²SCAN+SOC single point with band energies (44 atoms, 30 k-points, with a search for the band edges over many further k-points): 14 s on 16 vCPUs (AMD EPYC).", "Together these used 23 vCPU-minutes."]}}